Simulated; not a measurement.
{"material": "amorphous SiO₂/largely crystalline HfO₂ with an oxide layer of 75% Ge and 25% Sr", "family": "dipole layers between amorphous silica and largely crystalline hafnia", "design": {"dopant": "Ge", "codopant": "Sr", "share": 25}, "added_cations_1e14_per_cm2": {"Ge": 5.44, "Sr": 1.81}, "method": "Learned potentials made this structure. NEP89 quenched the two films, and PET-MAD relaxed them, and then, with every mass set to 25 u, melted the middle of the stack at 5000 K, held it at 3200 K for 4.5 ps, cooled it to 1400 K in 9 ps and then to 100 K, and relaxed it. r²SCAN at 500 eV (PAW, Γ point, dipole correction) then relaxed it for up to 12 steps, towards 0.12 eV/Å. Atoms tagged 0 stayed where the potentials put them, and those tagged 2 moved as one body. The undoped stacks' and crystalline oxides' values were calculated beforehand in the DFT code, with the same PAW files. A threshold shift is the vacuum step of a blank, which is the same stack with a layer of HfO₂, less this stack's.", "check_against_measurements": "This method missed its check: for six elements, differences between mean shifts were 0.32 V off, where 0.25 was allowed and predicting no change gives 0.44. That supports a large change's direction, and not its size. The other quantities are unchecked. No measured shift was compared for Ge. Measured with Sr alone, in other stacks: the most negative of five caps of unknown dose (Kirsch et al., Applied Physics Letters, 2008), whose shifts were 0.25 to 0.6 V in size (Sivasubramani et al., VLSI Symposium 2007).", "limits": "There is no silicon channel, gate metal or fixed charge, and the layer was put at the interface by hand. The potentials have no explicit long-range electrostatics. PET-MAD's energies favour large dipoles more than r²SCAN's do, so it probably exaggerates differences between layers. The slab's free faces can set its gap. The melt's height is fixed by an assumed volume for each oxide, which the added thickness mostly repeats.", "note": "This is one small glass. Its step scatters from glass to glass by 0.6 to 1.2 V, depending on the layer, so only the mean of many is a prediction. A state's shares are as the DFT code divides it among the atoms, and another division would give other shares.", "zero_of_the_shifts": "The blank only adds HfO₂ to HfO₂, which should shift nothing, yet its vacuum step lies 0.26 ± 0.05 V from that of the stack with no layer, for an unknown cause. So the zero of these shifts is unsure by about that much, and those from the blank were mostly more negative than the measured ones.", "threshold_shift_of_all_cells_V": {"mean": -0.5, "standard_error": 0.07, "cells": 128, "mean_from_the_stack_with_no_layer": -0.235}, "r2SCAN": {"vacuum_step_hafnia_less_silica_eV": -1.058, "slab_gap_eV": 3.714, "highest_filled_state_shares": {"O": 0.94, "Si": 0.05, "Hf": 0.0, "Ge": 0.0, "Sr": 0.01}, "lowest_empty_state_shares": {"O": 0.62, "Si": 0.04, "Hf": 0.06, "Ge": 0.26, "Sr": 0.02}, "threshold_shift_V": -0.237, "largest_force_left_eV_per_angstrom": 0.109, "dopants": {"Ge": {"effective_coordination_number": 3.97, "oxygen_bond_angstrom": 1.756, "share_of_its_oxygens_on_Si": 0.55, "share_of_its_oxygens_on_Hf": 0.3}, "Sr": {"effective_coordination_number": 5.42, "oxygen_bond_angstrom": 2.544, "share_of_its_oxygens_on_Si": 0.33, "share_of_its_oxygens_on_Hf": 0.67}}, "Si_O_Si_bridges": 41, "oxygens_on_one_Si": 14, "O_O_bonds": 0}, "structure_from_the_learned_potentials": {"cell_angstrom": [10.5, 10.5, 29.0], "elements": "O O Si O O O O Si O O O Si O O O Si O Si Si O O O O O O O Si O Si Si O O O Si O O Si O Si O Si O O O O Si O O Si O Si O O O O Si O O Si O O Si Si O O Si Si O Si Si O O O O Hf O O O O O O O O O Hf Hf O Hf Hf O O Hf O Hf O O O Hf O Hf Hf O O O O O O Hf Hf O O O Hf Hf O O Hf O Hf O O Hf O O O Hf O O O O Hf Hf O Hf O O O Hf O O O O Hf Hf Ge O Sr Ge O O O Sr Ge O O O O O Ge O Ge O O Ge O O", "tags": "1000100110000110010010110010011010101111100110011111001110000100111100112212111222122212111221121121212122212211121212112222122111122211211121211111111111111111111111", "positions_angstrom": [[6.287, 8.936, 9.91], [10.329, 9.98, 5.454], [3.38, 1.358, 6.157], [6.757, 5.049, 8.351], [10.064, 10.122, 12.312], [6.169, 8.656, 5.654], [4.841, 9.188, 7.836], [3.042, 8.174, 11.34], [4.769, 5.306, 13.086], [3.032, 5.545, 5.229], [8.821, 7.913, 5.53], [7.364, 7.682, 6.198], [7.902, 3.769, 6.382], [8.352, 7.75, 10.676], [3.548, 2.059, 10.586], [0.332, 0.782, 6.273], [10.494, 8.426, 7.562], [4.278, 2.034, 9.147], [10.331, 9.633, 8.652], [9.469, 2.91, 8.378], [9.279, 0.511, 14.596], [4.723, 3.605, 8.978], [5.372, 5.842, 10.483], [0.744, 9.705, 10.013], [10.488, 4.592, 6.674], [1.016, 7.548, 5.264], [10.354, 3.455, 9.584], [3.54, 8.05, 5.892], [9.413, 3.357, 6.818], [5.269, 6.373, 12.062], [10.459, 5.638, 12.202], [0.295, 0.471, 7.876], [0.931, 2.33, 9.955], [10.304, 8.426, 5.932], [4.354, 7.74, 12.132], [1.853, 0.997, 5.837], [0.975, 10.227, 11.533], [6.719, 6.954, 12.534], [5.81, 2.361, 15.061], [8.068, 4.327, 12.897], [9.598, 4.287, 12.369], [9.912, 2.078, 5.95], [6.963, 6.157, 5.894], [6.553, 3.553, 10.851], [0.742, 4.754, 9.14], [3.625, 4.202, 5.995], [1.872, 6.428, 7.395], [2.008, 9.133, 12.207], [7.714, 8.472, 9.313], [3.601, 9.101, 10.108], [5.887, 4.527, 9.682], [1.6, 1.122, 12.129], [3.558, 1.579, 7.764], [3.666, 2.724, 5.306], [7.983, 1.762, 12.229], [4.953, 9.65, 9.358], [5.26, 0.752, 9.426], [4.324, 0.111, 5.69], [2.386, 6.914, 5.911], [5.187, 4.408, 6.363], [7.48, 7.823, 7.797], [7.9, 7.99, 12.262], [4.714, 9.126, 6.235], [2.556, 3.998, 7.219], [8.998, 7.756, 13.467], [1.598, 5.73, 12.191], [7.071, 3.132, 12.338], [1.891, 7.287, 16.222], [6.7, 4.818, 6.74], [1.29, 4.928, 7.63], [2.176, 6.79, 11.087], [8.767, 9.69, 9.063], [6.388, 5.686, 23.706], [1.138, 8.44, 21.946], [2.925, 1.477, 16.706], [1.13, 5.712, 21.755], [1.331, 1.723, 18.099], [4.68, 7.356, 16.901], [6.9, 1.15, 15.335], [4.642, 8.442, 21.934], [4.641, 0.467, 21.749], [6.389, 0.436, 23.702], [0.8, 4.553, 18.021], [2.886, 5.688, 23.7], [9.891, 9.56, 22.244], [8.137, 1.723, 23.339], [2.892, 4.586, 20.175], [8.137, 6.972, 23.336], [1.014, 0.337, 19.551], [10.43, 3.221, 13.29], [8.091, 4.046, 18.267], [4.638, 1.725, 23.333], [4.637, 3.191, 21.944], [4.833, 0.392, 19.584], [6.318, 4.501, 20.064], [9.888, 8.125, 23.771], [4.74, 4.743, 17.972], [8.11, 0.462, 19.581], [6.386, 8.127, 23.758], [4.501, 5.8, 19.601], [4.638, 6.977, 23.328], [4.841, 9.413, 18.24], [6.386, 2.877, 23.768], [7.13, 7.342, 15.707], [1.134, 3.188, 21.943], [9.885, 5.683, 23.706], [8.144, 8.437, 21.946], [9.693, 8.396, 18.261], [9.883, 4.307, 22.236], [9.885, 2.875, 23.764], [9.907, 5.948, 15.281], [8.241, 6.896, 17.966], [8.144, 5.664, 19.553], [2.885, 4.308, 22.236], [9.795, 9.67, 20.023], [2.892, 8.126, 23.757], [3.087, 8.382, 17.568], [9.892, 0.434, 23.715], [9.968, 3.108, 18.376], [10.113, 6.928, 19.568], [2.886, 2.876, 23.763], [2.891, 9.559, 22.232], [8.144, 0.461, 21.758], [4.639, 5.712, 21.751], [9.86, 4.434, 20.104], [1.136, 1.723, 23.335], [2.893, 0.435, 23.7], [6.195, 6.969, 19.389], [6.289, 3.465, 16.161], [6.461, 9.833, 20.216], [6.086, 3.327, 18.247], [6.388, 4.308, 22.238], [8.135, 3.184, 21.944], [1.135, 6.974, 23.335], [9.856, 1.698, 19.818], [8.715, 1.355, 17.625], [8.136, 5.711, 21.754], [1.202, 5.645, 19.588], [2.871, 10.073, 16.404], [2.909, 10.238, 20.035], [1.134, 0.465, 21.754], [1.63, 4.343, 15.407], [6.395, 9.56, 22.233], [6.449, 8.027, 17.71], [8.804, 7.367, 15.208], [2.822, 6.987, 19.114], [5.231, 5.617, 15.349], [8.532, 1.46, 15.91], [2.142, 4.192, 11.911], [7.923, 9.455, 18.146], [1.077, 9.248, 18.229], [1.026, 9.644, 14.799], [1.173, 6.046, 15.251], [5.994, 2.839, 13.509], [7.432, 9.559, 12.543], [1.444, 1.628, 15.227], [4.362, 1.856, 18.162], [9.58, 2.953, 15.961], [8.573, 0.304, 12.944], [1.913, 6.374, 13.662], [2.064, 2.571, 11.257], [9.749, 8.519, 16.153], [4.286, 1.977, 15.314], [0.536, 3.06, 14.924], [6.532, 1.732, 19.445], [9.435, 3.747, 10.853]]}, "structure_after_r2SCAN": {"cell_angstrom": [10.5, 10.5, 29.0], "elements": "O O Si O O O O Si O O O Si O O O Si O Si Si O O O O O O O Si O Si Si O O O Si O O Si O Si O Si O O O O Si O O Si O Si O O O O Si O O Si O O Si Si O O Si Si O Si Si O O O O Hf O O O O O O O O O Hf Hf O Hf Hf O O Hf O Hf O O O Hf O Hf Hf O O O O O O Hf Hf O O O Hf Hf O O Hf O Hf O O Hf O O O Hf O O O O Hf Hf O Hf O O O Hf O O O O Hf Hf Ge O Sr Ge O O O Sr Ge O O O O O Ge O Ge O O Ge O O", "tags": "1000100110000110010010110010011010101111100110011111001110000100111100112212111222122212111221121121212122212211121212112222122111122211211121211111111111111111111111", "positions_angstrom": [[6.314, 8.929, 9.9], [10.329, 9.98, 5.454], [3.38, 1.358, 6.157], [6.757, 5.049, 8.351], [10.038, 9.984, 12.074], [6.169, 8.656, 5.654], [4.841, 9.188, 7.836], [3.075, 8.09, 11.303], [4.697, 5.194, 12.969], [3.032, 5.545, 5.229], [8.821, 7.913, 5.53], [7.364, 7.682, 6.198], [7.902, 3.769, 6.382], [8.353, 7.603, 10.565], [3.554, 2.011, 10.556], [0.332, 0.782, 6.273], [10.494, 8.426, 7.562], [4.298, 2.026, 9.135], [10.331, 9.633, 8.652], [9.469, 2.91, 8.378], [9.372, 0.229, 14.387], [4.723, 3.605, 8.978], [5.336, 5.827, 10.422], [0.854, 9.624, 9.915], [10.488, 4.592, 6.674], [1.016, 7.548, 5.264], [10.367, 3.433, 9.572], [3.54, 8.05, 5.892], [9.413, 3.357, 6.818], [5.248, 6.291, 12.013], [10.514, 5.483, 12.14], [0.295, 0.471, 7.876], [0.917, 2.288, 9.95], [10.304, 8.426, 5.932], [4.374, 7.679, 12.128], [1.853, 0.997, 5.837], [1.008, 10.122, 11.447], [6.735, 6.78, 12.441], [5.825, 1.966, 14.763], [8.102, 4.143, 12.89], [9.623, 4.152, 12.321], [9.912, 2.078, 5.95], [6.963, 6.157, 5.894], [6.601, 3.531, 10.771], [0.764, 4.73, 9.143], [3.625, 4.202, 5.995], [1.872, 6.428, 7.395], [1.996, 9.005, 12.154], [7.727, 8.448, 9.295], [3.644, 9.068, 10.115], [5.892, 4.518, 9.657], [1.651, 0.988, 12.053], [3.558, 1.579, 7.764], [3.666, 2.724, 5.306], [7.995, 1.612, 12.068], [4.979, 9.643, 9.357], [5.291, 0.746, 9.403], [4.324, 0.111, 5.69], [2.386, 6.914, 5.911], [5.187, 4.408, 6.363], [7.48, 7.823, 7.797], [7.907, 7.816, 12.148], [4.714, 9.126, 6.235], [2.556, 3.998, 7.219], [9.033, 7.527, 13.301], [1.648, 5.622, 12.126], [7.113, 2.998, 12.214], [1.823, 6.837, 16.217], [6.7, 4.818, 6.74], [1.29, 4.928, 7.63], [2.239, 6.69, 11.031], [8.782, 9.68, 9.107], [6.389, 5.156, 23.373], [1.139, 7.91, 21.612], [2.956, 1.033, 16.437], [1.131, 5.182, 21.421], [1.358, 1.261, 17.82], [4.634, 6.817, 16.821], [6.973, 0.777, 14.832], [4.643, 7.912, 21.6], [4.642, -0.064, 21.415], [6.389, -0.094, 23.368], [0.805, 4.093, 17.688], [2.887, 5.157, 23.366], [9.892, 9.03, 21.91], [8.137, 1.193, 23.005], [2.902, 4.077, 19.831], [8.138, 6.442, 23.002], [1.012, -0.135, 19.245], [10.456, 2.977, 13.095], [8.102, 3.603, 17.986], [4.639, 1.194, 22.999], [4.638, 2.66, 21.61], [4.855, -0.087, 19.283], [6.305, 3.997, 19.752], [9.889, 7.594, 23.437], [4.738, 4.204, 17.666], [8.11, -0.021, 19.272], [6.387, 7.597, 23.424], [4.502, 5.321, 19.26], [4.639, 6.446, 22.994], [4.903, 9.004, 17.875], [6.387, 2.347, 23.434], [7.091, 6.95, 15.458], [1.135, 2.657, 21.609], [9.886, 5.152, 23.373], [8.145, 7.906, 21.612], [9.701, 7.917, 17.988], [9.884, 3.776, 21.902], [9.886, 2.345, 23.43], [9.88, 5.548, 15.006], [8.25, 6.435, 17.655], [8.15, 5.203, 19.237], [2.885, 3.778, 21.902], [9.791, 9.179, 19.717], [2.892, 7.596, 23.423], [3.081, 7.991, 17.435], [9.892, -0.096, 23.381], [9.973, 2.657, 18.091], [10.11, 6.426, 19.276], [2.886, 2.346, 23.429], [2.892, 9.029, 21.898], [8.144, -0.069, 21.424], [4.64, 5.182, 21.417], [9.891, 3.93, 19.787], [1.137, 1.193, 23.001], [2.893, -0.095, 23.366], [6.246, 6.459, 19.126], [6.379, 2.95, 15.936], [6.46, 9.305, 19.876], [6.11, 2.819, 18.008], [6.389, 3.778, 21.904], [8.135, 2.653, 21.61], [1.136, 6.444, 23.001], [9.856, 1.193, 19.493], [8.574, 0.988, 17.339], [8.136, 5.181, 21.42], [1.22, 5.161, 19.276], [2.878, 9.636, 16.161], [2.926, 9.66, 19.636], [1.134, -0.065, 21.42], [1.678, 4.018, 15.111], [6.395, 9.029, 21.899], [6.447, 7.57, 17.461], [8.774, 6.972, 14.98], [2.818, 6.542, 18.938], [5.212, 5.126, 15.217], [8.512, 1.148, 15.63], [2.204, 4.094, 11.882], [7.951, 9.0, 17.834], [1.054, 8.813, 17.927], [1.004, 9.208, 14.6], [1.148, 5.699, 15.12], [5.957, 2.681, 13.301], [7.44, 9.372, 12.437], [1.488, 1.283, 14.987], [4.398, 1.381, 17.88], [9.619, 2.598, 15.747], [8.57, 0.137, 12.776], [1.901, 6.282, 13.605], [2.066, 2.479, 11.239], [9.749, 8.093, 15.908], [4.316, 1.559, 15.029], [0.58, 2.713, 14.712], [6.526, 1.245, 19.233], [9.387, 3.706, 10.789]]}, "run_times": ["melt and quench of 2 cells with the learned potential PET-MAD, 64 runs (166 atoms): 2,012 to 7,295 s each on 4 vCPUs (AMD EPYC, Intel Xeon).", "r²SCAN relaxation, 128 runs (166 atoms): 103 to 1,021 s each on 16 vCPUs (AMD EPYC, Intel Xeon).", "HSE06 single point, 4 runs (166 atoms): 735 to 802 s each on 16 vCPUs (AMD EPYC, Intel Xeon)."]}